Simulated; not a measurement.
{"material": "HfO2 with Y on 6.25% of the cation sites and Ta on 6.25% of the cation sites, as a (001) film at 0% biaxial strain", "wanted": "its permittivity, stiffness and piezoelectric constants", "series": ["Fluorite oxides with 2 Y on cation sites and 2 Ta on cation sites, in a cell of 32 formula units, as a (001) film at 0% strain: the host changes", "HfO2 with 2 X on cation sites and 2 Ta on cation sites, in a cell of 32 formula units, as a (001) film at 0% strain: the element X changes", "HfO2 with 2 Y on cation sites and 2 Ta on cation sites, in a cell of 32 formula units, as a (001) film: the strain changes"], "method": "Plane-wave PAW DFT in our DFT code, at 0 K, in a neutral periodic cell of 32 formula units, Hf28Y2Ta2O64, with a smooth cutoff centred at 570 eV (510 in HSE06). Structures were searched with the learned potential PET-MAD, and relaxed on the forces of r²SCAN+rVV10. The cations are in one fixed quasi-random arrangement. The search for the tetragonal phase leans against forms in which Hf and Zr lose their eighth bond, so such a form can lie lower. The film is a bulk cell with no surfaces, whose plane is held at this strain from the same composition's stress-free polar phase (positive is tensile). It can stretch and shear out of that plane. The other phases are clamped to that plane, each in the lowest of the orientations that fit it best. One that wasn't found may last in an orientation that fits less well. Values in r²SCAN, PBEsol and LDA are each relaxed again in that functional, on its own lattice. Gaps are between the last filled and the first empty level on four k-points that include Γ, after a search for lower electronic states, and HSE06's are on the r²SCAN+rVV10 structures. Optical permittivities and Born charges are by perturbation theory, on k-points that our DFT code refines. The ions' harmonic response, the stiffness and the Berry phases are by finite differences on the k-point (¼, ¼, ¼).", "definitions": "Permittivities are relative and at fixed strain, stiffnesses are at fixed field, and piezoelectric constants are the proper ones. All are those of one domain, with no part from moving walls, hopping defects or a change of phase. Axes 1, 2 and 3 are x, y and z, which lie along or near each cell's a, b and c. In the polar phase a is the long axis, and c points along the polarisation as counted from the fluorite structure. The tetragonal phase has a cell like the fluorite's, and its fourfold axis is that of its largest shift, which is usually a. d33f is along the normal of the film, with the plane across it clamped. A mean is a third of the trace. Stiffnesses are the slopes of the stress in the strained state, and C13 is that of σ3. The effective polar frequency is that at which one vibration with all the Born charges' strength would give the ions' part of the permittivity. The shifts are means along axis 3, for a field or a strain along it, and linearity is tested only there. Coordinations are Hoppe's effective ones.", "known_errors": ["Mean errors of r²SCAN+rVV10 against measurements at room temperature, with marks that were set beforehand: monoclinic and polar fluorites' static permittivity, 17% on 4 values (mark 25%); bulk yttria-stabilised zirconia's static permittivity, 21% on 4 values (mark 20%) and 44% on 1 change with doping, which misses; doped tetragonal and cubic films' static permittivity, 41% on 6 values (mark 25%), which misses; yttria-stabilised zirconia's optical permittivity, 9% on 1 value (mark 10%).", "For HfO2 and its alloys alone, the sizes were off by these amounts: static permittivity −31 to +145% (8 values).", "For ZrO2 and its alloys alone, the sizes were off by these amounts: static permittivity −11 to +27% (6 values); optical permittivity +9% (1 value).", "Laboratories differ by up to about half on these permittivities. Stiffnesses, piezoelectric constants, strained films and uncompensated vacancies weren't checked against measurements.", "Against denser k-meshes, in one or two doped cells, the semilocal permittivities, stiffnesses and e33 moved by 0.2% at most, and the shears' e by under 2%, but the one k-point splits tetragonal HfO2's two equal principal values by up to 6%.", "In 16 polar cells VASP, along our DFT code's patterns of shifts, differed on average by 2.9% in the ions' part of ε33, 3.7% in e33 and 0.6% in C33.", "In 3 doped hafnias, the standard deviation between two or three quasi-random arrangements was 0 to 2% in the monoclinic phase's mean static permittivity, 1 to 5% in the polar one's, 18 to 39% in the tetragonal one's and 7 to 43% in e33.", "In 5 doped zirconias, the standard deviation between two or three quasi-random arrangements was 0 to 1% in the monoclinic phase's mean static permittivity, 1 to 10% in the polar one's, 2 to 7% in the tetragonal one's and 3 to 32% in e33."], "doubts": ["Some of these results are doubtful; see the notes after them."], "phases": {"polar orthorhombic (Pca2₁)": {"mean_static_permittivity": {"r²SCAN+rVV10": 21.6, "r²SCAN": 22.4, "PBEsol": 23.0, "LDA": 21.7}, "static_permittivity_normal_to_the_film": {"r²SCAN+rVV10": 22.0, "r²SCAN": 22.8, "PBEsol": 22.9, "LDA": 21.5}, "static_permittivity_11_22_33": {"r²SCAN+rVV10": [19.3, 23.7, 22.0], "r²SCAN": [19.8, 24.7, 22.8], "PBEsol": [20.5, 25.6, 22.9], "LDA": [19.5, 24.2, 21.5]}, "mean_optical_permittivity": {"r²SCAN+rVV10": 4.76, "r²SCAN": 4.73, "PBEsol": 5.17, "LDA": 5.19}, "e33_C_per_m2": {"r²SCAN+rVV10": -1.43, "r²SCAN": -1.31, "PBEsol": -1.36, "LDA": -1.5}, "e31_C_per_m2": {"r²SCAN+rVV10": -1.63, "r²SCAN": -1.93, "PBEsol": -1.59, "LDA": -1.29}, "e32_C_per_m2": {"r²SCAN+rVV10": -1.45, "r²SCAN": -1.47, "PBEsol": -1.4, "LDA": -1.35}, "e15_C_per_m2": {"r²SCAN+rVV10": -0.22, "r²SCAN": -0.29, "PBEsol": -0.22, "LDA": -0.15}, "e24_C_per_m2": {"r²SCAN+rVV10": 0.67, "r²SCAN": 0.66, "PBEsol": 0.71, "LDA": 0.74}, "d33f_pm_per_V": {"r²SCAN+rVV10": -3.64, "r²SCAN": -3.32, "PBEsol": -3.6, "LDA": -3.84}, "C11_C22_C33_GPa": {"r²SCAN+rVV10": [397, 410, 396], "r²SCAN": [370, 407, 399], "PBEsol": [379, 391, 380], "LDA": [419, 411, 393]}, "C23_C13_C12_GPa": {"r²SCAN+rVV10": [133, 118, 154], "r²SCAN": [131, 108, 142], "PBEsol": [130, 117, 149], "LDA": [139, 134, 170]}, "C44_C55_C66_GPa": {"r²SCAN+rVV10": [96, 96, 137], "r²SCAN": [94, 89, 131], "PBEsol": [89, 89, 129], "LDA": [94, 98, 140]}, "gap_eV": {"r²SCAN+rVV10": 4.24, "r²SCAN": 4.24, "PBEsol": 3.73, "LDA": 3.73, "HSE06": 5.39}, "lattice_constants_A": {"r²SCAN+rVV10": [5.239, 5.03, 5.056], "r²SCAN": [5.255, 5.042, 5.071], "PBEsol": [5.235, 5.029, 5.053], "LDA": [5.189, 4.989, 5.009]}, "what_explains_them_in_r²SCAN+rVV10": {"angles_deg": [89.7, 89.9, 90.0], "volume_per_cation_site_A3": 33.3, "density_g_per_cm3": 10.223, "by_element": {"Y": {"coordination": 6.8, "bond_A": 2.256, "bader_charge_e": 2.25, "mean_born_charge_e": 4.0, "shift_against_O_pm_per_MV_per_cm": 0.77, "shift_against_O_pm_per_percent_of_strain": -1.58}, "Hf": {"coordination": 6.8, "bond_A": 2.132, "bader_charge_e": 2.73, "mean_born_charge_e": 5.22, "shift_against_O_pm_per_MV_per_cm": 0.7, "shift_against_O_pm_per_percent_of_strain": -1.03}, "Ta": {"coordination": 6.6, "bond_A": 2.046, "bader_charge_e": 3.04, "mean_born_charge_e": 6.18, "shift_against_O_pm_per_MV_per_cm": 0.65, "shift_against_O_pm_per_percent_of_strain": -0.94}, "O": {"coordination": 3.4, "bond_A": 2.129, "bader_charge_e": -1.36, "mean_born_charge_e": -2.6}}, "mean_stress_in_the_plane_GPa": 0.0, "anions'_mean_polar_shift_A": 0.285, "effective_polar_frequency_per_cm": 306, "ions'_part_of_the_permittivity_33": {"linear": 17.3, "between fields of ±1 MV/cm": 17.3}, "with_the_ions_clamped": {"e33_C_per_m2": 0.62, "C33_GPa": 451}, "ions'_part_of_e33_C_per_m2": {"linear": -2.05, "between strains of ±0.5%": -2.06}}}, "tetragonal (P4₂/nmc)": {"orientation": "It has its fourfold axis in the film's plane.", "mean_static_permittivity": {"r²SCAN+rVV10": 41.0, "r²SCAN": 40.7, "PBEsol": 39.7, "LDA": 43.5}, "static_permittivity_normal_to_the_film": {"r²SCAN+rVV10": 55.0, "r²SCAN": 58.1, "PBEsol": 50.6, "LDA": 56.7}, "static_permittivity's_principal_values": {"r²SCAN+rVV10": [19.3, 43.3, 60.4], "r²SCAN": [19.7, 42.8, 59.7], "PBEsol": [20.6, 44.3, 54.1], "LDA": [20.2, 45.0, 65.1]}, "mean_optical_permittivity": {"r²SCAN+rVV10": 4.73, "r²SCAN": 4.69, "PBEsol": 5.13, "LDA": 5.18}, "gap_eV": {"r²SCAN+rVV10": 4.38, "r²SCAN": 4.42, "PBEsol": 3.87, "LDA": 3.87, "HSE06": 5.53}, "lattice_constants_A": {"r²SCAN+rVV10": [5.239, 5.03, 5.077], "r²SCAN": [5.255, 5.042, 5.094], "PBEsol": [5.235, 5.029, 5.075], "LDA": [5.189, 4.989, 5.024]}, "share_of_Hf_and_Zr_with_eight_bonds_of_those_that_vacancies_allow": {"r²SCAN+rVV10": 0.61, "r²SCAN": 0.54, "PBEsol": 0.5, "LDA": 0.71}, "what_explains_them_in_r²SCAN+rVV10": {"angles_deg": [90.6, 91.1, 90.0], "volume_per_cation_site_A3": 33.44, "density_g_per_cm3": 10.183, "by_element": {"Y": {"coordination": 7.5, "bond_A": 2.303, "bader_charge_e": 2.26, "mean_born_charge_e": 3.99, "shift_against_O_pm_per_MV_per_cm": 3.27}, "Hf": {"coordination": 6.5, "bond_A": 2.126, "bader_charge_e": 2.74, "mean_born_charge_e": 5.25, "shift_against_O_pm_per_MV_per_cm": 2.69}, "Ta": {"coordination": 5.1, "bond_A": 1.959, "bader_charge_e": 3.01, "mean_born_charge_e": 6.14, "shift_against_O_pm_per_MV_per_cm": 1.71}, "O": {"coordination": 3.2, "bond_A": 2.121, "bader_charge_e": -1.36, "mean_born_charge_e": -2.61}}, "mean_stress_in_the_plane_GPa": -0.7, "anions'_mean_tetragonal_shift_along_a_b_c_A": [0.29, 0.07, 0.02], "effective_polar_frequency_per_cm": 208, "ions'_part_of_the_permittivity_33": {"linear": 50.1, "between fields of ±1 MV/cm": 61.8}}}, "monoclinic (P2₁/c)": {"orientation": "It has its long axis (when stress-free) along the film's normal and its twofold axis in the film's plane.", "mean_static_permittivity": {"r²SCAN+rVV10": 17.9, "r²SCAN": 18.3, "PBEsol": 18.8, "LDA": 17.9}, "static_permittivity_normal_to_the_film": {"r²SCAN+rVV10": 14.9, "r²SCAN": 15.3, "PBEsol": 15.6, "LDA": 14.8}, "static_permittivity's_principal_values": {"r²SCAN+rVV10": [14.5, 19.2, 19.9], "r²SCAN": [14.9, 19.8, 20.2], "PBEsol": [15.3, 20.1, 21.0], "LDA": [14.5, 19.1, 20.1]}, "mean_optical_permittivity": {"r²SCAN+rVV10": 4.64, "r²SCAN": 4.6, "PBEsol": 5.01, "LDA": 5.04}, "gap_eV": {"r²SCAN+rVV10": 4.21, "r²SCAN": 4.18, "PBEsol": 3.66, "LDA": 3.66, "HSE06": 5.33}, "lattice_constants_A": {"r²SCAN+rVV10": [5.239, 5.03, 5.249], "r²SCAN": [5.255, 5.042, 5.285], "PBEsol": [5.235, 5.029, 5.268], "LDA": [5.189, 4.989, 5.211]}, "what_explains_them_in_r²SCAN+rVV10": {"angles_deg": [98.6, 90.0, 90.0], "volume_per_cation_site_A3": 34.19, "density_g_per_cm3": 9.959, "by_element": {"Y": {"coordination": 6.7, "bond_A": 2.244, "bader_charge_e": 2.23, "mean_born_charge_e": 3.96, "shift_against_O_pm_per_MV_per_cm": 0.39}, "Hf": {"coordination": 6.7, "bond_A": 2.126, "bader_charge_e": 2.72, "mean_born_charge_e": 5.15, "shift_against_O_pm_per_MV_per_cm": 0.41}, "Ta": {"coordination": 6.6, "bond_A": 2.043, "bader_charge_e": 3.04, "mean_born_charge_e": 6.19, "shift_against_O_pm_per_MV_per_cm": 0.41}, "O": {"coordination": 3.4, "bond_A": 2.124, "bader_charge_e": -1.36, "mean_born_charge_e": -2.57}}, "mean_stress_in_the_plane_GPa": -0.7, "effective_polar_frequency_per_cm": 342, "ions'_part_of_the_permittivity_33": {"linear": 10.5, "between fields of ±1 MV/cm": 10.5}}}}, "r²SCAN+rVV10_structure_of_the_polar_phase": {"cell_A": [[10.477, 0.0, 0.0], [0.0, 10.06, 0.0], [0.024, 0.047, 10.111]], "fractional_positions": {"Y": "0.9873 0.9929 0.9986; 0.4866 0.4960 0.4994", "Hf": "0.9829 0.9915 0.4997; 0.0158 0.7579 0.7487; 0.0148 0.7589 0.2505; 0.9849 0.4909 0.0001; 0.9842 0.4916 0.5001; 0.0173 0.2580 0.7473; 0.0184 0.2594 0.2509; 0.7658 0.9910 0.7512; 0.7663 0.9899 0.2498; 0.7357 0.7599 0.0028; 0.7327 0.7614 0.5028; 0.7666 0.4914 0.2484; 0.7317 0.2571 0.0019; 0.7348 0.2568 0.4984; 0.4831 0.9905 0.9992; 0.4844 0.9919 0.5022; 0.5147 0.7593 0.7495; 0.5164 0.7603 0.2492; 0.4836 0.4925 0.9998; 0.5146 0.2585 0.7502; 0.2652 0.9892 0.7499; 0.2639 0.9905 0.2481; 0.2331 0.7561 0.9981; 0.2320 0.7592 0.4988; 0.2659 0.4893 0.7499; 0.2665 0.4923 0.2499; 0.2327 0.2584 0.0013; 0.2350 0.2587 0.5006", "Ta": "0.7670 0.4901 0.7515; 0.5158 0.2587 0.2513", "O": "0.8641 0.8474 0.8700; 0.8811 0.8555 0.6243; 0.8674 0.8557 0.3764; 0.8744 0.8469 0.1299; 0.9304 0.5824 0.8123; 0.8117 0.5867 0.5776; 0.9312 0.5896 0.3206; 0.8145 0.5860 0.0670; 0.8598 0.3584 0.8719; 0.8834 0.3570 0.6262; 0.8658 0.3566 0.3756; 0.8837 0.3554 0.1242; 0.9276 0.0934 0.8066; 0.8134 0.0887 0.5651; 0.9313 0.0915 0.3195; 0.8079 0.0927 0.0744; 0.6174 0.8882 0.8757; 0.6317 0.9037 0.6257; 0.6172 0.8953 0.3756; 0.6310 0.8968 0.1246; 0.6870 0.6487 0.8158; 0.5686 0.6753 0.5741; 0.6807 0.6558 0.3250; 0.5678 0.6604 0.0684; 0.6190 0.3988 0.8725; 0.6446 0.3918 0.6312; 0.6167 0.3839 0.3663; 0.6304 0.3921 0.1254; 0.6777 0.1564 0.8266; 0.5639 0.1648 0.5677; 0.6775 0.1601 0.3152; 0.5590 0.1640 0.0766; 0.3675 0.8546 0.8755; 0.3827 0.8564 0.6261; 0.3668 0.8602 0.3749; 0.3849 0.8543 0.1238; 0.4342 0.5896 0.8187; 0.3082 0.5945 0.5754; 0.4286 0.5936 0.3066; 0.3147 0.5850 0.0644; 0.3688 0.3551 0.8778; 0.3768 0.3481 0.6291; 0.3691 0.3466 0.3680; 0.3875 0.3512 0.1278; 0.4329 0.0886 0.8181; 0.3154 0.0871 0.5658; 0.4375 0.0966 0.3138; 0.3146 0.0866 0.0667; 0.1231 0.8871 0.8685; 0.1313 0.8946 0.6230; 0.1147 0.8961 0.3739; 0.1390 0.8863 0.1288; 0.1782 0.6532 0.8213; 0.0604 0.6631 0.5663; 0.1814 0.6595 0.3203; 0.0620 0.6608 0.0675; 0.1147 0.3909 0.8755; 0.1316 0.3963 0.6246; 0.1184 0.3953 0.3763; 0.1345 0.4011 0.1250; 0.1814 0.1570 0.8222; 0.0663 0.1617 0.5679; 0.1845 0.1588 0.3204; 0.0703 0.1710 0.0768"}}, "notes_on_the_results": {"doubts": ["In every method the tetragonal cell has distorted with the cell's own period, and only 50 to 71% of the Hf and Zr that could have eight bonds keep them. That can halve its permittivity.", "The tetragonal phase's ions don't respond linearly to fields of ±1 MV/cm in r²SCAN+rVV10, so its linear values may hold only for much smaller ones."]}, "run_times": ["one phase's search with PET-MAD, and its r²SCAN+rVV10 relaxations in our DFT code, 6 runs (96 atoms): 222 to 580 s each on 4 vCPUs (AMD EPYC).", "one phase's r²SCAN+rVV10 relaxations in our DFT code as a clamped film, with starts and steps from PET-MAD, 3 runs (96 atoms): 137 to 407 s each on 8 vCPUs (AMD EPYC, Intel Xeon).", "r²SCAN+rVV10 relaxations and responses to fields and strains, for 3 phases, in our DFT code (96 atoms): 7,858 s on 16 vCPUs (Intel Xeon).", "the phases relaxed again in r²SCAN, in our DFT code, with steps from PET-MAD (96 atoms): 245 s on 8 vCPUs (AMD EPYC).", "r²SCAN relaxations and responses to fields and strains, for 3 phases, in our DFT code (96 atoms): 2,192 s on 16 vCPUs (AMD EPYC).", "the phases relaxed again in PBEsol, in our DFT code, with steps from PET-MAD (96 atoms): 640 s on 8 vCPUs (Intel Xeon).", "PBEsol relaxations and responses to fields and strains, for 3 phases, in our DFT code (96 atoms): 1,826 s on 16 vCPUs (Intel Xeon).", "the phases relaxed again in LDA, in our DFT code, with steps from PET-MAD (96 atoms): 213 s on 8 vCPUs (Intel Xeon).", "LDA relaxations and responses to fields and strains, for 3 phases, in our DFT code (96 atoms): 2,637 s on 16 vCPUs (Intel Xeon).", "HSE06 single points in our DFT code, with a search for lower electronic states (96 atoms): 1,363 s on 16 vCPUs (AMD EPYC)."]}